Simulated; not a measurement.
{"formula": "Ba2Cu2AlF12", "space_group": "P-1", "property": "magnetic ordering temperature, exchange couplings and magnons", "method": {"name": "r²SCAN fit to collinear orders' energies, with a classical Monte Carlo", "program": "The DFT code and UppASD 6.0.2", "known_error": "Our tests had too few crystals with such spins to give its error."}, "notes": ["These values belong to the calculated collinear order, which may well not be the real one, and another order would have others.", "The couplings are from the energies of collinear orders, with the relaxed crystal held. 18 runs were made, in cells of up to 34 atoms. The k-meshes have 48 to 96 points.", "The Curie–Weiss temperature is much rougher than an ordering temperature, and can have the wrong sign where couplings compete.", "With the same couplings, quantum spins S would have mean-field and Curie–Weiss temperatures (S + 1)/S times as large as these classical ones.", "The remaining notes are on the crystal's structure and ground state.", "r²SCAN can choose the wrong magnetic order, or give one to a crystal that really has none."], "caution": "Some of these results are doubtful; see the notes after them.", "values": {"neel_temperature_K": null}, "structure": {"cell": {"a": 5.196, "b": 6.824, "c": 7.37, "alpha": 64.43, "beta": 70.61, "gamma": 73.6}, "sites": [["Ba", "2i", 0.2027, 0.2957, 0.2628], ["Cu", "2i", 0.4482, 0.7264, 0.3274], ["Al", "1a", 0, 0, 0], ["F", "2i", 0.0454, 0.7296, 0.0056], ["F", "2i", 0.1007, 0.8937, 0.2454], ["F", "2i", 0.2544, 0.4689, 0.5372], ["F", "2i", 0.323, 0.8526, 0.528], ["F", "2i", 0.3597, 1.0179, 0.8553], ["F", "2i", 0.4569, 0.4111, 0.8596]], "relaxed_in": "r²SCAN", "starting_structure": "a guess, made by putting other elements into another crystal's structure, and relaxing or resizing it with learned potentials"}, "ground_state": {"method": "r²SCAN", "program": "dft", "energy_above_hull_meV_per_atom": 0, "magnetic_order": "antiferromagnetic", "kind_of_order_is_decided_in_this_method": false}, "notes_on_the_results": {"notes": ["This fit gave KCuF₃ five times its measured temperature, so with spins on Cu none of the figures below is given as a value.", "They are fitted to E = −Σ J e·e over pairs of unit vectors, so a positive J favours parallel spins. There are 7 couplings, out to 6.6 Å, which take in those of longer bonds. Of the couplings, 1 is too small to tell from none, and taken as none. The fit has no separate term for one bond within that reach. The fit misses the energies by 0.04 meV per spin, where those energies span 69 meV per spin. The spins are Cu 1.5 μB, by the orders' net moments.", "The chief couplings in meV, each with the first atom's number of such neighbours and how their spins lie: Cu–Cu +66.8 (1 at 3.08 Å, parallel), +1.1 (2 at 5.20 Å, parallel), +0.08 (1 at 5.56 Å, opposed), −1.7 (1 at 5.58 Å, parallel), −0.23 (1 at 5.71 Å, opposed), −0.26 (1 at 6.58 Å, opposed).", "All of one atom's couplings add up to: Cu +67.8 meV. In such a sum each counts as positive where it favours this order. In the model, parallel spins lie 0.41 meV per spin above this order, with the structure held.", "In the model this order is stable against every small turn, so no spiral, canting or other order lies lower.", "In a classical Monte Carlo (UppASD) it is disordered even at a twenty-fifth of the 262 K of mean field, so no ordering temperature or magnons are given. Its couplings of over a twentieth of the strongest join the spins only into small groups. The Curie–Weiss temperature is +259 K.", "The remaining notes are on the crystal's structure and ground state.", "The magnetic order is undecided, since the lowest states are too close to rank with confidence.", "Without a U, the gap in r²SCAN of a compound with moments on an open d shell can be several times too narrow."]}, "run_times": {"this_property": ["r²SCAN single point, 18 runs (spin-polarised): from 13 s (34 atoms, 48 k-points) to 30 s (34 atoms, 60 k-points) on 16 vCPUs (AMD EPYC), summing to 7.1 min.", "UppASD, classical Heisenberg Monte Carlo temperature scan with the model's ground state and spin waves (4 spins and 14 couplings per cell, supercells of some thousands of spins): 9 s on 16 vCPUs (AMD EPYC).", "Together these used 1.9 vCPU-hours."]}}